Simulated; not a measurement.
{"formula": "Li6MgCl8", "space_group": "Fm-3m", "property": "effective masses", "method": {"name": "r²SCAN without spin–orbit coupling or phonons, as the bare bands' conductivity masses, averaged over each edge's carriers at 300 K", "program": "The DFT code and BoltzTraP2 26.3.1", "known_error": "In our tests against HSE06 with spin–orbit coupling, r²SCAN's mean masses were 8% off for the electrons of 12 semiconductors and 13% off for the holes of nine, which were mostly too light."}, "notes": ["The distance to the next band is the least at one k-point, among the states within 0.1 eV of the edge.", "The remaining notes are on the crystal's structure and ground state.", "The gap of a halide in r²SCAN is typically 25 to 35% too narrow, by our tests."], "values": {"electron_mass_mₑ": 0.44, "electron_density_of_states_mass_mₑ": 0.43, "effective_density_of_conduction_states_at_300_K_per_cm3": 7.2e+18, "conduction_bottom_at": "Γ", "distance_to_the_next_conduction_band_eV": 0.54, "hole_mass_mₑ": 2.2, "hole_density_of_states_mass_mₑ": 11, "effective_density_of_valence_states_at_300_K_per_cm3": 8.9e+20, "valence_top_at": "Γ", "distance_to_the_next_valence_band_eV": 0.0}, "structure": {"cell": {"a": 10.269}, "sites": [["Li", "24d", 0, 0.25, 0.25], ["Mg", "4a", 0, 0, 0], ["Cl", "8c", 0.25, 0.25, 0.25], ["Cl", "24e", 0.2422, 0, 0]], "relaxed_in": "r²SCAN", "starting_structure": "a calculated one, made by putting other elements into a structure from the Materials Project or the Crystallography Open Database and relaxing it with the learned potential PET-OMat"}, "ground_state": {"method": "r²SCAN", "program": "dft", "energy_above_hull_meV_per_atom": 0, "magnetic_order": "none"}, "notes_on_the_results": {"notes": ["Three bands meet at the valence top, to within 5 meV."]}, "run_times": {"this_property": ["r²SCAN single point with band energies, 3 runs (15 atoms, 4×4×4 k-mesh): from 6 s (bands at 1 k-point) to 15 s (bands at 51 k-points) on 4 vCPUs (Intel Xeon), summing to 28 s.", "r²SCAN single point with band energies, 4 runs (15 atoms, 4×4×4 k-mesh): from 13 s (bands at 247 k-points) to 18 s (bands at 320 k-points) on 16 vCPUs (Intel Xeon), summing to 64 s.", "BoltzTraP2, band interpolation and Boltzmann transport (15 atoms, 12 bands, 370 irreducible k-points): 10 s on 4 vCPUs (AMD EPYC).", "Together these used 20 vCPU-minutes."]}}